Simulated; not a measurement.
{"formula": "N2H9InP2O8", "space_group": "Fdd2", "property": "large polarons", "method": {"name": "r²SCAN, by Fröhlich's model and Feynman's solution of it, from the band masses, the Born charges and the vibrations at Γ", "program": "dft", "known_error": "In our tests on six simple semiconductors and halides, the electrons' coupling lay within 20% of the value that follows from measurements in five (listed by Devreese, arXiv:cond-mat/0004497) and was half of it in CuCl (whose measured phonon we took from memory), and holes, edges of d or f bands and compounds of Pb, Bi or Po weren't tested."}, "notes": ["Spin–orbit coupling is left out. Where an edge is made of the levels of In, other than s levels, it can change that carrier's mass severalfold, and the other values change with the mass.", "Masses are in electron masses, at the polar phonons' energy from each band edge, and α is the Fröhlich coupling. The model leaves out short-range forces, which can trap a carrier whatever its α.", "The remaining notes are on the crystal's structure and ground state.", "The gap in r²SCAN is typically 20 to 30% too narrow, by our tests."], "caution": "Some of these results are doubtful; see the notes after them.", "values": {"electron_frohlich_coupling": null, "electron_polaron_binding_meV": null, "electron_polaron_mass_m_e": null, "hole_frohlich_coupling": null, "hole_polaron_binding_meV": null, "hole_polaron_mass_m_e": null, "mean_longitudinal_polar_phonon_meV": null}, "structure": {"cell": {"a": 9.055, "b": 17.662, "c": 9.842}, "sites": [["N", "16b", 0.0759, 0.101, 0], ["H", "8a", 0, 0, 0.7196], ["H", "16b", 0.0233, 0.3743, 0.5242], ["H", "16b", 0.0739, 0.0763, 0.905], ["H", "16b", 0.1606, 0.1395, -0.0059], ["H", "16b", 0.1474, 0.3107, 0.3232], ["In", "8a", 0, 0, 0.3567], ["P", "16b", 0.0339, 0.2989, 0.8758], ["O", "16b", 0.019, 0.1218, 0.3393], ["O", "16b", 0.0775, 0.2522, 0.751], ["O", "16b", 0.0806, 0.0538, 0.7248], ["O", "16b", 0.0905, 0.247, 0.4444]], "relaxed_in": "r²SCAN", "starting_structure": "a calculated one from the Materials Project"}, "ground_state": {"method": "r²SCAN", "program": "dft", "energy_above_hull_meV_per_atom": 0, "magnetic_order": "none"}, "notes_on_the_results": {"notes": ["A vibration at Γ is imaginary, at 488i cm⁻¹, so the crystal would distort. That vibration's kinetic energy is 61% H, 23% P and 10% O.", "ε∞ is 2.64. What follows is for the undistorted crystal, and leaves out any vibration that stays imaginary with the long wave's own field. By the others, 1/ε∞ − 1/ε₀, as a mean over directions, is 0.370. The longitudinal polar modes that screen most lie between 33 and 150 meV. One mean stands for them only roughly. Of all this, only ε∞ counts as a value.", "Electrons, at Γ: the conductivity mass is 0.46, and α uses ⟨√m⟩² = 0.46. Summed over the polar modes, α is 3.79, and with a mean phonon of 68 meV the length √(ħ/2mω) is 11.0 Å. The polaron is bound by 271 meV, and its mass is 1.1. None of these numbers for the electrons counts as a value, since the crystal would distort.", "Holes, at Γ: their bands are flat in some direction, so they have no mass, and the model doesn't apply."]}, "run_times": {"this_property": ["r²SCAN DFPT Γ-point phonons, permittivity and Born charges with their ground state (44 atoms, 32 k-points, further k-points of its own for the field's response): 1.9 min on 16 vCPUs (Intel Xeon).", "r²SCAN single point with band energies (44 atoms, 32 k-points, bands at 56 k-points): 27 s on 16 vCPUs (AMD EPYC).", "Together these used 37 vCPU-minutes."]}}